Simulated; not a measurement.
{"formula": "La6As2P3S", "space_group": "C2/m", "property": "orbital make-up of the electronic states", "method": {"name": "r²SCAN+rVV10, with Löwdin's projections of the states", "program": "our DFT code", "known_error": "In our tests on 61 crystals, our DFT code and VASP agreed within 0.05 eV on a centre and 1 point on a share nine times in ten, but another choice of orbitals often changes a share by 10 to 60% of itself, and typically moves a centre by 0.1 eV, or by 0.3 for an early metal's d and 0.7 for a metal's p."}, "notes": ["Our DFT code projects the states on free atoms' orbitals, made orthogonal by Löwdin's method, and our own script averages over energy, so counts and shares are approximate.", "A shell's centre is the mean energy of the middle 80% of its filled states, over all its element's atoms, and its marks are the means around their 10% and 90% points. Its count includes its share of the bonds, so a formally empty shell has one too.", "Energies are from the Fermi level, and states are counted down to −12 eV, or −17 for La 5d, As 4s, As 4p, P 3p and S 3p. A shell may have gaps between its marks, so its centre is a mean and needn't be a level. Weight in a distant band can pull a mark far out, and the centre too.", "Densities of states are of both spins, and are converged to about 5%, except beside narrow peaks and in dips. Those at the Fermi level are averaged over about 0.1 eV, so beside a steep edge they take in its tail.", "The rest of the states lies in shells that aren't named, such as most elements' outer s, or in no orbital, as between the atoms. Most metals' empty p shells aren't projected on, so their neighbours' counts and shares take in part of that weight.", "The d shell of La is wide enough to take in part of the neighbours' states, so its weight in the filled states and at the Fermi level can be too high.", "The f shell of La is empty in the free atom, so its count is mixed in from other states, and its weight in the filled states and at the Fermi level depends much on the projection."], "values": {"filled_shells": {"La 5d": {"electrons_per_atom": 1.9, "centre_eV": null, "lower_mark_eV": null, "upper_mark_eV": -1.2}, "La 4f": {"electrons_per_atom": 0.2, "centre_eV": -2.01, "lower_mark_eV": -5.1, "upper_mark_eV": -0.9}, "As 4s": {"electrons_per_atom": 1.5, "centre_eV": -10.14, "lower_mark_eV": -10.4, "upper_mark_eV": -9.5}, "As 4p": {"electrons_per_atom": 3.8, "centre_eV": -2.13, "lower_mark_eV": -3.2, "upper_mark_eV": -1.4}, "P 3p": {"electrons_per_atom": 3.9, "centre_eV": -2.3, "lower_mark_eV": -3.2, "upper_mark_eV": -1.6}, "S 3p": {"electrons_per_atom": 4.6, "centre_eV": -4.07, "lower_mark_eV": -4.4, "upper_mark_eV": -3.0}}, "states_at_the_fermi_level_per_eV_per_atom": 0.2, "mean_states_per_eV_per_atom_in_ranges_from_the_fermi_level": {"−1.5 to 0 eV": 0.21, "−0.3 to 0 eV": 0.17, "0 to 0.3 eV": 0.27, "0 to 1.5 eV": 0.5}, "shares_at_the_fermi_level_percent": {"La 5d": 75, "La 4f": 9, "P 3p": 6, "As 4p": 5, "S 3p": 1, "the rest": 3}, "states_at_the_fermi_level_per_eV_per_atom_of_its_element": {"La 5d": 0.3, "La 4f": 0.036, "As 4s": 0.001, "As 4p": 0.063, "P 3p": 0.051, "S 3p": 0.031}}, "structure": {"cell": {"a": 18.688, "b": 4.287, "c": 8.576, "beta": 103.34}, "sites": [["La", "4i", 0.1657, 0, 0.0862], ["La", "4i", 0.1677, 0, 0.5798], ["La", "4i", 0.4984, 0, 0.7536], ["As", "4i", 0.3348, 0, 0.1694], ["P", "2a", 0, 0, 0], ["P", "4i", 0.3341, 0, 0.6656], ["S", "2c", 0, 0, 0.5]], "relaxed_in": "r²SCAN+rVV10", "starting_structure": "a calculated one from the Alexandria database"}, "ground_state": {"method": "r²SCAN+rVV10", "program": "our DFT code", "energy_above_hull_meV_per_atom": 6, "magnetic_order": "none"}, "notes_on_the_results": {"notes": ["Part of La 5d lies far down, among the s bands, which pull its lower mark down to −8.6 eV, and can pull its centre too, which comes out at −2.93 eV, so neither is given as a value.", "Within 1.5 eV of the Fermi level the density of states, per eV and atom and averaged over about 0.1 eV, is highest (0.90) at the upper end of that range. Within 1.5 eV of the Fermi level it is lowest (0.012) at −0.80 eV."]}, "run_times": {"this_property": ["Our DFT code, r²SCAN+rVV10 single point with density of states (12 atoms, 405 k-points, 2,048-point k-mesh for the density of states): 87 s on 16 vCPUs (AMD EPYC)."]}}